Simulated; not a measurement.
{"formula": "ZnInGa5", "space_group": "P4/mmm", "property": "optical response and colour of a metal", "method": {"name": "r²SCAN", "program": "dft", "known_error": "In our tests on 21 metals, its reflectance near 633 nm missed the measured one by 4 percentage points in the median, but by 19 to 28 in copper, TiN and AuAl₂, and in an earlier test by 38 in VN."}, "notes": ["The spectrum is that of independent particles, without local fields or spin–orbit coupling. The free electrons' damping isn't calculated, but taken as 0.1 eV. The transitions between bands are smeared by 0.1 eV, and their lifetimes, which would smooth peaks and dips, are left out.", "A reflectance is a flat surface's at normal incidence, and the colour is that of its mirror reflection in daylight. They and ε are means over polarisations. The film is free-standing and has that mean ε, and the sunlight is AM1.5G. The sphere is far smaller than the wavelength, and a value for a range is a mean over photon energy.", "The lowest plasmon is taken as the first energy at which ε₁ rises through zero with an ε₂ under 2, or under 5 if that zero is sharp. The strongest peak of energy loss can lie far higher. Over 8 eV ε₁ often grazes zero, so the plasmon can be many eV wide, and another zero could have counted. Its energy hasn't been tested against measurement."], "values": {"unscreened_plasma_energy_of_free_electrons_eV": 9.07, "least_unscreened_plasma_energy_over_polarisations_eV": 8.48, "polarisation_of_plasmon_and_onset": "none, as they are those of the mean ε", "lowest_plasmon_eV": 12.97, "interband_onset_eV": null, "reflectance_percent": {"450 nm": 89, "550 nm": 89, "633 nm": 88, "650 nm": 88}, "permittivity_at_633_nm": {"ε1": -51, "ε2": 27}, "interband_ε2": {"0.5 eV": 171, "0.75 eV": 105, "1 eV": 93, "1.25 eV": 70, "1.5 eV": 53, "2 eV": 24, "3 eV": 6.9, "5 eV": 1.4}, "plasmonic_quality_−ε1/ε2_at_633_nm": 1.9, "colour_CIELAB": {"L*": 96, "a*": -1, "b*": 0, "C*": 1}, "sunlight_absorbed_by_an_opaque_piece_percent": 12, "daylight_through_a_10_nm_film_percent": 9, "width_of_hyperbolic_range_eV": 0.0, "absorption_of_a_small_sphere_in_water_um2_per_um3": {"400 to 700 nm": 3.3, "700 to 1350 nm": 1.1}, "mean_interband_ε2_from_800_to_2500_nm": 93}, "structure": {"cell": {"a": 4.103, "c": 7.987}, "sites": [["Zn", "1a", 0, 0, 0], ["In", "1b", 0, 0, 0.5], ["Ga", "1d", 0.5, 0.5, 0.5], ["Ga", "4i", 0, 0.5, 0.2083]], "relaxed_in": "r²SCAN", "starting_structure": "a calculated one from the Alexandria database"}, "ground_state": {"method": "r²SCAN", "program": "dft", "energy_above_hull_meV_per_atom": 134, "magnetic_order": "none"}, "notes_on_the_results": {"notes": ["The free electrons' plasma energy is 9.07 eV (9.4 across c and 8.5 along c). With the transitions between bands, the lowest plasmon lies at 12.97 eV, where the mean ε₁ rises through zero and ε₂, with the free electrons' part, is 0.16.", "The mean ε₂ of the transitions between bands is already over 1 at 0.3 eV, the lowest energy that is looked at, so no onset is given. A clear window, in which it stays under 1 just above the plasmon, is looked for only where the plasmon lies under 5 eV.", "The absorption of a small sphere of it in water has no strong, clear peak between 0.5 and 5 eV, but rises to 39 μm² per μm³ by 5 eV. The sphere's plasmon needs ε₁ near −3.5 and a small ε₂."]}, "run_times": {"this_property": ["r²SCAN single point with independent-particle optics (7 atoms, 432 k-points, 88 bands, k·p interpolation between the k-points): 40 s on 4 vCPUs (AMD EPYC)."]}}